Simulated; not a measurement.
{"formula": "Hf3GeO8", "space_group": "I-42m", "property": "point defect", "of": {"defect": "interstitial Hf"}, "method": {"name": "r²SCAN supercell at one k-point, searched from several starting structures in PBEsol, corrected for its size, and set against HSE06's band edges", "program": "VASP 6.6.1, with our DFT code for the band edges and the permittivity, and pydefect 0.10.1 for the correction", "known_error": "This sort of defect wasn't checked systematically, but donors' levels deeper than 0.1 eV were 0.4 eV from measured ones on average, and anion vacancies' 0.6 eV; formation energies were 0.5 eV off for Schottky and Frenkel pairs, nearly all in halides, and a like calculation of neutral oxygen vacancies was 0.8 eV off."}, "notes": ["Charges from +4 to 0 were calculated, in a supercell of 60 atoms whose images lie 9.5 Å apart. There, at one mean-value k-point, away from Γ, VASP relaxed eleven defect structures with PBEsol, and then, with r²SCAN, the best at each charge that the defect held. A relaxation stops, often at its first step in the second functional, once it is predicted to gain under 4 meV more in the first or 8 meV in the second, and that gain is counted. One that runs out of steps may have up to 50 meV left. The size correction (after Kumagai and Oba) uses a static permittivity of 15 to 26 by axis.", "The remaining notes are on the crystal's structure and ground state.", "The gap in r²SCAN is typically 20 to 30% too narrow, by our tests."], "caution": "Some of these results are doubtful; see the notes after them.", "values": {"host_band_gap_eV": 6.38, "stable_charges": [4, 3, 2, 1, 0], "further_charges_may_be_stable": true, "transition_levels": [{"charges": "+4/+3", "above_valence_band_eV": 2.94, "below_conduction_band_eV": 3.45}, {"charges": "+3/+2", "above_valence_band_eV": 3.56, "below_conduction_band_eV": 2.83}, {"charges": "+2/+1", "above_valence_band_eV": 4.26, "below_conduction_band_eV": 2.13}, {"charges": "+1/0", "above_valence_band_eV": 4.31, "below_conduction_band_eV": 2.07}], "formation_energy_with_fermi_level_at_valence_band_top_eV": {"+4": -4.75, "+3": -1.81, "+2": 1.74, "+1": 6.0, "0": 10.31}, "formation_energy_with_fermi_level_in_mid_gap_eV": 7.76, "growth_for_these_energies": {"favours_the_defect": "most", "chemical_potentials_from_elements_at_0_K_eV": {"Hf": -5.84}, "in_equilibrium_with": ["the phases into which the crystal would decompose, in its place", "elemental Ge", "solid HfO₂ from the Materials Project"]}, "opposite_growth": {"chemical_potentials_from_elements_at_0_K_eV": {"Hf": -9.21}, "in_equilibrium_with": ["the phases into which the crystal would decompose, in its place", "O₂ gas at 1000 K and 1 bar", "solid HfGeO₄ from the Materials Project"], "adds_to_formation_energy_eV": 3.36}, "unpaired_electrons": {"+4": 0, "+3": 1, "+2": 0, "+1": 1, "0": 0}, "capture_of_a_carrier": {"charge_before": 4, "captures": "electron", "zero_phonon_line_eV": 3.45, "relaxation_energy_eV": 0.9, "mean_phonon_energy_meV": 62, "huang_rhys_factor": 14.6, "classical_barrier_to_nonradiative_capture_eV": 1.81, "emission_peak_if_radiative_eV": 2.55, "emission_width_at_300_K_eV": 0.61}}, "structure": {"cell": {"a": 4.984, "c": 10.442}, "sites": [["Hf", "2a", 0, 0, 0], ["Hf", "4d", 0, 0.5, 0.25], ["Ge", "2b", 0, 0, 0.5], ["O", "8i", 0.1966, 0.1966, 0.1599], ["O", "8i", 0.2148, 0.2148, 0.4113]], "relaxed_in": "r²SCAN", "starting_structure": "a calculated one from the Materials Project"}, "ground_state": {"method": "r²SCAN", "program": "our DFT code", "energy_above_hull_meV_per_atom": 12, "magnetic_order": "none"}, "notes_on_the_results": {"notes": ["Aligned by the mean electrostatic potential, HSE06's valence-band top lies 0.73 eV below r²SCAN's, and its conduction-band bottom 0.47 eV above r²SCAN's, whose gap is 5.18 eV with the supercell's settings. These values leave out spin–orbit coupling, which narrows the ground state's gap by 0.04 eV. Unless it is said below, a deep level stays put while those edges move, so its depth changes by that edge's shift.", "At a charge of +4, it has 8 O at 2.05 to 2.32 Å. At a charge of +3, with one unpaired electron and 47% of the atoms' spin on one Hf, it has 8 O at 2.10 to 2.30 Å. At a charge of +2, it has 8 O at 2.14 to 2.30 Å. At a charge of +1, with one unpaired electron and 44% of the atoms' spin on one Hf, it has 7 O at 2.08 to 2.41 Å and 1 Ge at 2.52 Å. At a charge of 0, it has 8 O at 2.14 to 2.59 Å and 1 Ge at 2.59 Å.", "These energies put the crystal 12 meV per atom above its competing phases of other formulas, which is within the functional's error, so it is taken as level with them, which narrows the chemical potentials' range or fixes them. From its element at 0 K, whatever else that would form, it costs 5.84 eV less.", "At a charge of +4 the defect can capture an electron from the conduction-band bottom, which frees 3.45 eV. The atoms then move, by 2.9 amu^½ Å in mass-weighted distance, and give 0.90 eV to phonons, so the emission peaks at 2.55 eV. Of that relaxation, 0.39 eV is the correction for the cell's size, mostly for the ions' polarisation beyond it. The motion and its forces are only those within the cell. By the forces that set off that motion, the phonons' mean energy is 62 meV, and so the Huang–Rhys factor is 15. That makes the band 0.55 eV wide at half its height in the cold, and 0.61 eV at 300 K. The two states' parabolas cross 1.8 eV up, which is the classical barrier to capture without light. Any error in HSE06's gap passes into these energies. Stiff modes rule the phonons' mean energy, so the Huang–Rhys factor is a lower bound. The electron is taken from its band's edge, though by this method it first traps itself in this crystal, by 0.90 eV, which would lower the zero-phonon line by as much. In our tests in GaN, this method's emission peaks were 0.15 to 0.9 eV too low.", "Where Hf has a partly filled d or f shell, its levels are less sure, since r²SCAN misplaces such a shell. No run was made at a negative charge, since the search stops where PBEsol shows no level of the defect's own for more electrons, so such a state isn't ruled out.", "O₂ is taken as no richer than at 1000 K and 1 bar, and all else is at 0 K. With the Fermi level less than 1.19 eV above the valence-band top its energy is below zero, so it would form until it had pushed the Fermi level back.", "The size correction reaches 2.8 eV, so the energy at a charge of +4 and +3 is less sure. The charge +1 is stable by only 0.03 eV, which is within this method's error, so it may not be stable at all. Each charge's spin was chosen in PBEsol, at a k-point that splits degenerate levels, so a higher one may be the true one. Only its likeliest places were calculated, so a lower one may have been missed. Only the nearest neighbours are listed, so longer bonds may be left out. HSE06 often makes so wide a gap too narrow, by a few tenths of an eV or, in the widest, by over 2 eV, so levels may lie further from one edge or both than is given, and one just inside the true gap may be missed. The edges' error also passes into the formation energies of charged states, and of those with a shallow or localised carrier."]}, "run_times": {"this_property": ["Our DFT code, HSE06 single point with band energies (12 atoms, 75 k-points, bands at 6 k-points): 70 s on 16 vCPUs (AMD EPYC).", "Our DFT code, r²SCAN single point with band energies (12 atoms, 147 k-points, bands at 4 k-points): 12 s on 4 vCPUs (Intel Xeon Platinum 8259CL).", "Our DFT code, r²SCAN DFPT Γ-point phonons, permittivity and Born charges with their ground state (12 atoms, 75 k-points, further k-points of its own for the field's response): 65 s on 4 vCPUs (Intel Xeon 6975P-C).", "pydefect, finite-size charge corrections, 15 runs: 2 to 4 s each on 4 vCPUs (AMD EPYC), summing to 38 s.", "Its runs, timed or not, include those on the perfect crystal, and any on an element, but not those behind its hull of competing phases."]}}